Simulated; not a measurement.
{"formula": "ScPd12In3", "space_group": "P4/mmm", "property": "optical response and colour of a metal", "method": {"name": "r²SCAN", "program": "dft", "known_error": "In our tests on 21 metals, its reflectance near 633 nm missed the measured one by 4 percentage points in the median, but by 19 to 28 in copper, TiN and AuAl₂, and in an earlier test by 38 in VN."}, "notes": ["The spectrum is that of independent particles, without local fields or spin–orbit coupling. The free electrons' damping isn't calculated, but taken as 0.1 eV. The transitions between bands are smeared by 0.1 eV, and their lifetimes, which would smooth peaks and dips, are left out.", "A reflectance is a flat surface's at normal incidence, and the colour is that of its mirror reflection in daylight. They and ε are means over polarisations. The film is free-standing and has that mean ε, and the sunlight is AM1.5G. The sphere is far smaller than the wavelength, and a value for a range is a mean over photon energy.", "The lowest plasmon is taken as the first energy at which ε₁ rises through zero with an ε₂ under 2, or under 5 if that zero is sharp."], "structure": {"cell": {"a": 3.99, "c": 15.996}, "sites": [["Sc", "1a", 0, 0, 0], ["Pd", "1c", 0.5, 0.5, 0], ["Pd", "1d", 0.5, 0.5, 0.5], ["Pd", "2h", 0.5, 0.5, 0.2479], ["Pd", "4i", 0, 0.5, 0.1233], ["Pd", "4i", 0, 0.5, 0.3744], ["In", "1b", 0, 0, 0.5], ["In", "2g", 0, 0, 0.2501]], "relaxed_in": "r²SCAN", "starting_structure": "a calculated one from the Alexandria database"}, "values": {"unscreened_plasma_energy_of_free_electrons_eV": 4.11, "least_unscreened_plasma_energy_over_polarisations_eV": 3.23, "polarisation_of_plasmon_and_onset": "across c", "lowest_plasmon_eV": null, "interband_onset_eV": null, "reflectance_percent": {"450 nm": 57, "550 nm": 67, "633 nm": 61, "650 nm": 60}, "permittivity_at_633_nm": {"ε1": -0.94, "ε2": 32}, "interband_ε2": {"0.5 eV": 88, "0.75 eV": 38, "1 eV": 25, "1.25 eV": 21, "1.5 eV": 26, "2 eV": 32, "3 eV": 12, "5 eV": 5.7}, "plasmonic_quality_−ε1/ε2_at_633_nm": 0.03, "colour_CIELAB": {"L*": 85, "a*": -5, "b*": 6, "C*": 8}, "sunlight_absorbed_by_an_opaque_piece_percent": 38, "daylight_through_a_10_nm_film_percent": 17, "width_of_hyperbolic_range_eV": 0.0, "absorption_of_a_small_sphere_in_water_um2_per_um3": {"400 to 700 nm": 15, "700 to 1350 nm": 5.2}, "mean_interband_ε2_from_800_to_2500_nm": 35}, "ground_state": {"method": "r²SCAN", "program": "dft", "energy_above_hull_meV_per_atom": 17, "magnetic_order": "none"}, "notes_on_the_results": {"notes": ["The free electrons' plasma energy is 4.11 eV (4.5 across c and 3.2 along c). The plasmon is given for light polarised across c, where the crystal conducts best. That polarisation's ε₁ first rises through zero at 1.24 eV, but with an ε₂ of 23 that is too damped to count as a plasmon. That polarisation has no plasmon up to 24 eV.", "Up to 8 eV, the mean ε₂ of the transitions between bands has a local peak of 32 at 2.0 eV. For light polarised across c, the ε₂ of the transitions between bands is already over 1 at 0.3 eV, the lowest energy that is looked at, so no onset is given.", "At 633 nm, depending on the polarisation, it reflects 61% across c and 63% along c, a contrast of 2 points.", "The absorption of a small sphere of it in water has no strong, clear peak between 0.5 and 5 eV, but rises to 88 μm² per μm³ by 5 eV. The sphere's plasmon needs ε₁ near −3.5 and a small ε₂."]}, "run_times": {"this_property": ["r²SCAN single point with independent-particle optics (16 atoms, 256 k-points, 128-point k-mesh for the optics, 277 bands, k·p interpolation between the k-points): 4.1 min on 4 vCPUs (Intel Xeon)."]}}